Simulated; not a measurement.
{"formula": "NaLiSO4", "space_group": "P31c", "property": "spin–orbit splittings at the band edges", "method": {"name": "r²SCAN with spin–orbit coupling", "program": "dft", "known_error": "In our tests on 11 semiconductors with no atom heavier than tellurium, r²SCAN's split-off energies were typically 5% under the measured ones (in Carrier and Wei, arXiv:cond-mat/0403409), while its gaps are usually too narrow, and its spin splittings have had only one test against measurement (Sakano et al., arXiv:1205.3005)."}, "notes": ["The bands, and so the gap, were made self-consistent with spin–orbit coupling, with no atom moved.", "The remaining notes are on the crystal's structure and ground state.", "The gap in r²SCAN is typically 20 to 30% too narrow, by our tests."], "values": {"r²SCAN_gap_without_the_coupling_eV": 6.51, "r²SCAN_gap_with_the_coupling_eV": 6.51, "valence_top_at": "Γ", "conduction_bottom_at": "Γ", "valence_spin_splitting_meV": 0, "valence_spin_splitting_coefficient_α_eV_Å": "under 0.05", "conduction_spin_splitting_meV": 0, "conduction_spin_splitting_coefficient_α_eV_Å": "under 0.05"}, "structure": {"cell": {"a": 7.597, "c": 9.835}, "sites": [["Na", "6c", 0.0263, 0.4813, 0], ["Li", "6c", 0.037, 0.791, 0.2287], ["S", "2a", 0, 0, 0.4885], ["S", "2b", "1/3", "2/3", 0.2947], ["S", "2b", "1/3", "2/3", 0.7261], ["O", "2a", 0, 0, 0.3351], ["O", "2b", "1/3", "2/3", 0.1448], ["O", "2b", "1/3", "2/3", 0.8762], ["O", "6c", 0.0983, 0.2119, 0.0383], ["O", "6c", 0.1593, 0.6831, 0.6748], ["O", "6c", 0.2293, 0.7742, 0.347]], "relaxed_in": "r²SCAN", "starting_structure": "a measured one from the Crystallography Open Database"}, "ground_state": {"method": "r²SCAN", "program": "dft", "energy_above_hull_meV_per_atom": 0, "magnetic_order": "none"}, "notes_on_the_results": {"notes": ["Without the coupling, neither edge is a threefold level that lies clear of the other bands, so no split-off energy is given.", "Spins at the valence edge: the band's two branches lie within 1 meV of each other. Near Γ they have no splitting that is linear in k, or one with a coefficient under 0.05 eV Å. The fit gives about 0.011, which is too small to be resolved here.", "Spins at the conduction edge: the band's two branches lie within 1 meV of each other. Near Γ they have no splitting that is linear in k, or one with a coefficient under 0.05 eV Å."]}, "run_times": {"this_property": ["r²SCAN+SOC single point with band energies (42 atoms, 3×3×3 k-mesh, with a search for the band edges over many further k-points): 1.7 min on 16 vCPUs (AMD EPYC)."]}}